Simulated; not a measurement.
{"formula": "CsBaTaS4", "space_group": "P2_1/m", "property": "refractive index and optical absorption", "method": {"name": "r²SCAN+rVV10 by independent particles, moved to HSE06's gap, without excitons, local fields, phonons or spin–orbit coupling", "program": "dft", "known_error": "In our tests on 54 crystals with direct gaps over 1.2 eV, it missed the refractive index measured below the gap by 3% on average, while Abbe numbers were about a quarter too high, and absorption near the edge was often only half the measured."}, "notes": ["The onsets share the error of HSE06's gap. In our tests on 150 semiconductors to which it gave 1 to 4 eV, HSE06 missed the measured gap by 0.3 eV on average, and was up to about 1 eV too narrow in ionic ones.", "Coordinates of k are in the reciprocal axes of the conventional cell.", "The remaining notes are on the crystal's structure and ground state.", "The gap in r²SCAN+rVV10 is typically 20 to 30% too narrow, by our tests."], "caution": "The crystal's structure or ground state is in some doubt; see the notes after the results.", "structure": {"cell": {"a": 7.05, "b": 7.027, "c": 9.636, "beta": 108.9}, "sites": [["Cs", "2e", 0.1905, 0.25, 0.4234], ["Ba", "2e", 0.2734, 0.25, 0.96], ["Ta", "2e", 0.6919, 0.25, 0.8037], ["S", "2e", 0.8705, 0.25, 0.0473], ["S", "2e", 0.9006, 0.25, 0.6675], ["S", "4f", 0.5144, 0.006, 0.2421]], "relaxed_in": "r²SCAN+rVV10", "starting_structure": "a calculated one from the Alexandria database"}, "values": {"refractive_index_at_long_wavelengths": 2.11, "electronic_permittivity": 4.46, "refractive_index_at_589_nm": 2.21, "refractive_index_at_589_nm_by_polarisation": {"nearly perpendicular to the ab plane": 2.18, "along b": 2.21, "at 7° from a": 2.24}, "birefringence_at_long_wavelengths": 0.056, "birefringence_at_589_nm": 0.068, "abbe_number": 15, "onset_of_direct_absorption_at_1_per_μm_eV": 3.82, "onset_above_band_gap_eV": 0.2, "onset_of_direct_absorption_at_10_per_μm_eV": 3.99, "direct_absorption_at_589_nm_per_μm": 0, "efficiency_of_an_ideal_solar_cell_0.5_μm_thick_by_direct_absorption_percent": 0.3}, "ground_state": {"method": "r²SCAN+rVV10", "program": "dft", "energy_above_hull_meV_per_atom": 22, "magnetic_order": "none"}, "notes_on_the_results": {"notes": ["Every transition is moved up by 0.63 eV, which makes the least direct gap 3.67 eV, as in HSE06. The band gap in HSE06 is 3.62 eV, and without phonons nothing is absorbed between the two.", "The transition across r²SCAN+rVV10's least direct gap, at a point near k = (0.2, 0, 0), is weak: its Kane energy 2|p|²/m is 0.01 eV, as a mean over polarisations. The first transition at that point whose mean Kane energy is 1 eV or more lies 0.26 eV higher.", "Some polarisation reaches 1 per μm at 3.78 eV, and at 3.99 eV all of them do, a spread of 0.21 eV. The first polarisation lies along b and the last at 39° from a, 90° apart.", "Up to 11 eV, the mean ε₂, smoothed by 0.1 eV, has peaks of 6.0 at 4.5 eV, 5.8 at 5.3 eV and 5.1 at 7.2 eV.", "The remaining notes are on the crystal's structure and ground state.", "The crystal lies 22 meV per atom above another structure of this formula, one built by analogy with a form of RbBaTaS₄, in space group Pnma."]}, "run_times": {"this_property": ["HSE06 single point with band energies (14 atoms, 24 k-points, bands at 6 k-points): 22 s on 16 vCPUs (Intel Xeon).", "r²SCAN+rVV10 single point with independent-particle optics (14 atoms, 36 k-points, 155 bands, k·p interpolation between the k-points): 98 s on 4 vCPUs (Intel Xeon).", "r²SCAN+rVV10 single point with independent-particle optics (14 atoms, 36 k-points, 1 k-point for the optics, 53 empty bands): 43 s on 4 vCPUs (Intel Xeon).", "Together these used 15 vCPU-minutes."]}}